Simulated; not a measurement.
{"formula": "VO2F", "space_group": "P1", "property": "refractive index and optical absorption", "method": {"name": "r²SCAN by independent particles, moved to HSE06's gap, without excitons, local fields, phonons or spin–orbit coupling", "program": "dft", "known_error": "In our tests on 54 crystals with direct gaps over 1.2 eV, it missed the refractive index measured below the gap by 3% on average, while Abbe numbers were about a quarter too high, and absorption near the edge was often only half the measured."}, "notes": ["The onsets share the error of HSE06's gap. In our tests on 25 oxides of early transition metals to which it gave 2 to 4 eV, HSE06 missed the measured gap, mostly an edge of absorption, by 0.4 eV on average, and was usually too wide.", "Coordinates of k are in the reciprocal axes of the conventional cell.", "The remaining notes are on the crystal's structure and ground state.", "In our tests on thirteen oxides of pentavalent V, the gap in r²SCAN was from 13% narrower than the measured one to 30% wider, and more often wider."], "values": {"refractive_index_at_long_wavelengths": 2.22, "electronic_permittivity": 4.94, "refractive_index_at_589_nm": 2.35, "refractive_index_at_589_nm_by_polarisation": {"at 30° from b": 2.2, "at 16° from a": 2.27, "at 25° from c": 2.56}, "birefringence_at_long_wavelengths": 0.309, "birefringence_at_589_nm": 0.362, "abbe_number": 13, "onset_of_direct_absorption_at_1_per_μm_eV": 3.26, "onset_above_band_gap_eV": 0.1, "onset_of_direct_absorption_at_10_per_μm_eV": 3.7, "direct_absorption_at_589_nm_per_μm": 0, "efficiency_of_an_ideal_solar_cell_0.5_μm_thick_by_direct_absorption_percent": 2.4}, "structure": {"cell": {"a": 5.137, "b": 5.143, "c": 12.769, "alpha": 88.76, "beta": 89.17, "gamma": 60.6}, "sites": [["V", "1a", 0, 0, 0], ["V", "1a", 0.0314, 0.0326, 0.5037], ["V", "1a", 0.3372, 0.3879, 0.3372], ["V", "1a", 0.4134, 0.2498, 0.8334], ["V", "1a", 0.6733, 0.647, 0.1718], ["V", "1a", 0.7778, 0.6146, 0.6718], ["O", "1a", 0.0635, 0.5544, 0.2547], ["O", "1a", 0.0453, 0.4153, 0.7578], ["O", "1a", 0.1458, 0.2092, 0.4223], ["O", "1a", 0.2818, 0.6434, 0.4219], ["O", "1a", 0.303, 0.0918, 0.9234], ["O", "1a", 0.3949, 0.7494, 0.0933], ["O", "1a", 0.6096, 0.9781, 0.7515], ["O", "1a", 0.6373, 0.412, 0.2567], ["O", "1a", 0.7378, 0.2211, 0.9146], ["O", "1a", 0.8139, 0.2956, 0.5894], ["O", "1a", 0.8222, 0.8987, 0.0833], ["O", "1a", 0.9417, 0.7318, 0.5882], ["F", "1a", 0.1602, 0.6632, 0.9224], ["F", "1a", 0.3691, 0.8743, 0.5872], ["F", "1a", 0.4701, 0.5533, 0.7527], ["F", "1a", 0.4961, 0.9762, 0.2552], ["F", "1a", 0.72, 0.0645, 0.4226], ["F", "1a", 0.9637, 0.3276, 0.0855]], "relaxed_in": "r²SCAN", "starting_structure": "a calculated one from the Materials Project"}, "ground_state": {"method": "r²SCAN", "program": "dft", "energy_above_hull_meV_per_atom": 23, "magnetic_order": "none"}, "notes_on_the_results": {"notes": ["Every transition is moved up by 1.12 eV, which makes the least direct gap 3.18 eV, as in HSE06. That is also its band gap, to within 0.02 eV.", "The transition across r²SCAN's least direct gap, at the zone-boundary point k = (0, 0, 0.5), is forbidden or nearly so: its Kane energy 2|p|²/m is under 0.01 eV. The first transition at that point whose mean Kane energy is 1 eV or more lies 1.63 eV higher.", "Some polarisation reaches 1 per μm at 3.23 eV, and at 3.36 eV all of them do, a spread of 0.13 eV. The first polarisation lies at 21° from c and the last at 28° from b, 82° apart.", "Up to 10 eV, the mean ε₂, smoothed by 0.1 eV, has a peak of 8.8 at 5.0 eV.", "Sunlight (AM1.5G) offers 1.2 mA/cm² above the band gap of 3.16 eV, of which a film 500 nm thick on a mirror, with no reflection at its front, absorbs 0.9. With only the radiative loss of a perfect absorber with that gap, a film's efficiency would be 2.4%.", "The remaining notes are on the crystal's structure and ground state.", "Another structure of this formula, one from the Materials Project in space group Cc, lies 19 meV per atom below the crystal."]}, "run_times": {"this_property": ["HSE06 single point with band energies (24 atoms, 50 k-points, bands at 6 k-points): 70 s on 16 vCPUs (Intel Xeon).", "r²SCAN single point with independent-particle optics (24 atoms, 60 k-points, 193 bands, k·p interpolation between the k-points): 81 s on 16 vCPUs (Intel Xeon).", "r²SCAN single point with independent-particle optics (24 atoms, 60 k-points, 1 k-point for the optics, 64 empty bands): 50 s on 16 vCPUs (Intel Xeon).", "Together these used 54 vCPU-minutes."]}}